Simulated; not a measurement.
{"material": "amorphous Al₂Hf₂O₇ on GaSb", "family": "amorphous insulators on silicon, germanium and other cubic channels", "design": {"channel": "GaSb", "host": "Hf", "guest": "Al", "share": 0.5, "nitrogen": 0}, "what": "one cell of amorphous Al₂Hf₂O₇", "formula": "Al20Hf20O70", "method": "Quenched from the melt with the learned potential PET-MAD, which also gave the vibrations, and relaxed with its cell in r²SCAN (our DFT code). The gap with vibrations is from one snapshot, so its difference from the gap at rest is noisy. A gap is at Γ. It passes over one filled level for every 20 anions, and up to as many empty ones that are spread over fewer than ten atoms. The optical permittivity is from r²SCAN in VASP.", "check_against_measurements": {"summary": "This method failed its check, against internal photoemission from one group on 12 channels and photoemission from seven groups on silicon. Between channels, a change in the insulator's conduction edge over the channel's valence edge was 0.68 eV off (root mean square), where 0.5 was allowed and predicting no change gives 0.70. A change of insulator was 0.69 eV off for electrons, against 0.64, and 0.87 for holes, against 0.92. Without silica, both were about twice as far off as predicting no change. Against internal photoemission, the conduction edges of insulators other than silica lay 0.5 eV too low on silicon, on average, and 0.5 eV too high on germanium. Barriers for holes were 0.7 eV too high on average, and Al₂O₃'s and HfO₂'s on silicon 0.9 to 2.3 eV too high. Nine of the alloy channels weren't compared, SiGe among them. The channel's gap, which the barrier for electrons subtracts, is unchecked, as are the density, the permittivity and the bonds.", "properties": {}}, "caveats": ["By our own rule, a cell is partly crystallised if its cations' strongest Bragg peak is over half a perfect crystal's. Glassy ones have 0.15 to 0.4 of it, and some lie between.", "The hybrid's gaps of these glasses can miss those of real films by about 2 eV either way. Silica's is 9.9 eV against a measured 8.9 (Afanas'ev and Stesmans, 2000)."], "quench_ps": 14.1, "partly_crystallised": false, "density_g_cm3": 6.519, "optical_permittivity_zz": 3.505, "gap_ev": {"r2scan": 4.576, "hse06": 5.682, "dielectric_dependent_pbe0": 6.777, "dielectric_dependent_pbe0_with_vibrations": 6.421}, "cations": {"Al": {"anions_around": 4.6, "median_bond_angstrom": 1.815}, "Hf": {"anions_around": 6.35, "median_bond_angstrom": 2.115}}, "largest_force_left_ev_angstrom": 0.037, "structure_from_learned_potential": {"lattice_angstrom": [[11.036, 0.0, 0.0], [0.0, 11.036, 0.0], [0.0, 0.0, 11.036]], "sites_fractional": [["O", 0.7897, 0.9467, 0.4984], ["Al", 0.3722, 0.7239, 0.5719], ["O", 0.2837, 0.335, 0.6188], ["O", 0.3366, 0.0186, 0.5302], ["Al", 0.2966, 0.623, 0.3281], ["O", 0.9451, 0.7298, 0.4092], ["Al", 0.583, 0.5621, 0.7126], ["O", 0.4333, 0.1219, 0.056], ["O", 0.0839, 0.3638, 0.706], ["Hf", 0.9941, 0.028, 0.1687], ["O", 0.9115, 0.0365, 0.7267], ["Hf", 0.6039, 0.2804, 0.703], ["O", 0.1834, 0.1286, 0.6639], ["Hf", 0.0822, 0.4741, 0.867], ["O", 0.6727, 0.5755, 0.8419], ["O", 0.9952, 0.4626, 0.0376], ["O", 0.8074, 0.8471, 0.8854], ["Hf", 0.6558, 0.6734, 0.2526], ["Al", 0.1458, 0.2095, 0.0468], ["O", 0.6423, 0.5259, 0.136], ["O", 0.1946, 0.1858, 0.3542], ["Al", 0.4669, 0.8825, 0.3595], ["Al", 0.6426, 0.6008, 0.9941], ["O", 0.2747, 0.8251, 0.0951], ["Hf", 0.4953, 0.4377, 0.2058], ["O", 0.7088, 0.1944, 0.3859], ["O", 0.7717, 0.0671, 0.9598], ["O", 0.0441, 0.6704, 0.8848], ["Al", 0.4082, 0.3718, 0.8994], ["Hf", 0.524, 0.0131, 0.5763], ["O", 0.126, 0.2824, 0.9061], ["O", 0.5321, 0.2435, 0.2188], ["Hf", 0.1329, 0.8335, 0.9605], ["O", 0.5908, 0.4076, 0.3654], ["O", 0.6141, 0.7487, 0.0745], ["Hf", 0.6271, 0.2075, 0.0495], ["O", 0.4406, 0.6431, 0.6976], ["Hf", 0.4257, 0.0728, 0.8875], ["O", 0.7643, 0.3105, 0.0771], ["Hf", 0.7262, 0.0139, 0.3166], ["O", 0.0108, 0.5247, 0.551], ["Al", 0.687, 0.483, 0.4637], ["Hf", 0.2903, 0.1876, 0.5064], ["O", 0.089, 0.8973, 0.2693], ["O", 0.6268, 0.4537, 0.6033], ["O", 0.4956, 0.2095, 0.55], ["O", 0.775, 0.3056, 0.7271], ["Hf", 0.3518, 0.1501, 0.2098], ["Hf", 0.1901, 0.4805, 0.5712], ["O", 0.4917, 0.6214, 0.2818], ["O", 0.3188, 0.483, 0.2494], ["O", 0.5308, 0.9248, 0.9531], ["O", 0.6495, 0.0517, 0.1539], ["Al", 0.345, 0.6086, 0.8277], ["O", 0.8363, 0.91, 0.1818], ["O", 0.1846, 0.0685, 0.1264], ["O", 0.1858, 0.5888, 0.7239], ["O", 0.4703, 0.6183, 0.9511], ["O", 0.3135, 0.595, 0.4891], ["O", 0.0037, 0.9692, 0.9866], ["O", 0.1293, 0.6315, 0.3061], ["O", 0.37, 0.9828, 0.2695], ["O", 0.3288, 0.7814, 0.3305], ["Al", 0.913, 0.3384, 0.116], ["O", 0.9056, 0.207, 0.5371], ["O", 0.2964, 0.7516, 0.8811], ["Al", 0.5538, 0.2465, 0.3868], ["Hf", 0.8327, 0.6711, 0.8109], ["Al", 0.0187, 0.747, 0.2645], ["O", 0.5738, 0.1938, 0.8662], ["O", 0.9181, 0.5019, 0.7823], ["O", 0.1396, 0.4155, 0.4029], ["O", 0.7201, 0.634, 0.4221], ["O", 0.3433, 0.2352, 0.8367], ["O", 0.0388, 0.742, 0.0998], ["Al", 0.8261, 0.0792, 0.6064], ["Hf", 0.9831, 0.5199, 0.3684], ["Al", 0.0993, 0.7297, 0.7103], ["Hf", 0.4302, 0.7857, 0.0069], ["O", 0.4828, 0.8299, 0.5157], ["O", 0.2607, 0.9931, 0.8888], ["O", 0.2799, 0.4741, 0.8926], ["O", 0.432, 0.9739, 0.7301], ["O", 0.9313, 0.3596, 0.2755], ["O", 0.9955, 0.2031, 0.0969], ["O", 0.7139, 0.6866, 0.6602], ["O", 0.233, 0.794, 0.6179], ["O", 0.4932, 0.365, 0.0331], ["Al", 0.2008, 0.2568, 0.7592], ["Al", 0.246, 0.8879, 0.239], ["Al", 0.8862, 0.9916, 0.8706], ["Hf", 0.244, 0.961, 0.7037], ["O", 0.6163, 0.8453, 0.2971], ["O", 0.6692, 0.0973, 0.6484], ["O", 0.8947, 0.1062, 0.3015], ["O", 0.832, 0.4142, 0.4661], ["O", 0.1, 0.8728, 0.782], ["O", 0.8962, 0.6138, 0.2265], ["Al", 0.943, 0.6154, 0.0714], ["Al", 0.862, 0.2497, 0.3832], ["O", 0.3829, 0.2806, 0.3619], ["O", 0.5506, 0.0318, 0.3965], ["Al", 0.2345, 0.3473, 0.2957], ["Hf", 0.9092, 0.376, 0.6381], ["Hf", 0.7103, 0.9157, 0.0374], ["Hf", 0.8214, 0.7655, 0.5308], ["O", 0.2435, 0.2929, 0.1432], ["O", 0.9436, 0.7377, 0.6639], ["O", 0.5022, 0.4203, 0.7805], ["O", 0.8091, 0.6363, 0.9956]]}, "structure_after_r2scan": {"lattice_angstrom": [[10.633, -0.107, -0.036], [-0.107, 11.096, 0.161], [-0.036, 0.161, 11.294]], "sites_fractional": [["O", 0.7933, 0.947, 0.5016], ["Al", 0.3739, 0.7247, 0.5767], ["O", 0.2823, 0.3332, 0.6177], ["O", 0.3259, 0.0195, 0.5327], ["Al", 0.3098, 0.6178, 0.3291], ["O", 0.9401, 0.7319, 0.402], ["Al", 0.5902, 0.5589, 0.7106], ["O", 0.4367, 0.1205, 0.0542], ["O", 0.0779, 0.3664, 0.7042], ["Hf", 0.9968, 0.0303, 0.167], ["O", 0.9166, 0.0397, 0.728], ["Hf", 0.6058, 0.2749, 0.7035], ["O", 0.1764, 0.1292, 0.6694], ["Hf", 0.0759, 0.474, 0.8634], ["O", 0.6693, 0.5797, 0.8447], ["O", 0.9979, 0.4655, 0.0382], ["O", 0.8041, 0.852, 0.8854], ["Hf", 0.6603, 0.6736, 0.2531], ["Al", 0.1437, 0.2169, 0.0431], ["O", 0.6441, 0.5284, 0.1395], ["O", 0.1662, 0.1931, 0.3649], ["Al", 0.4682, 0.8851, 0.3635], ["Al", 0.6423, 0.5995, 0.996], ["O", 0.2791, 0.828, 0.0951], ["Hf", 0.4941, 0.4324, 0.2014], ["O", 0.7134, 0.1932, 0.3798], ["O", 0.7737, 0.0713, 0.9608], ["O", 0.0407, 0.6705, 0.881], ["Al", 0.4116, 0.3698, 0.8952], ["Hf", 0.5217, 0.0159, 0.5754], ["O", 0.1176, 0.2846, 0.9026], ["O", 0.5342, 0.2435, 0.2154], ["Hf", 0.1309, 0.8365, 0.9586], ["O", 0.5811, 0.4021, 0.3676], ["O", 0.6169, 0.7499, 0.0786], ["Hf", 0.6306, 0.2062, 0.0479], ["O", 0.443, 0.6413, 0.7001], ["Hf", 0.4251, 0.0725, 0.889], ["O", 0.7631, 0.3189, 0.0798], ["Hf", 0.7296, 0.0145, 0.3178], ["O", 0.0092, 0.5331, 0.5476], ["Al", 0.6836, 0.4767, 0.4604], ["Hf", 0.2768, 0.1878, 0.5074], ["O", 0.0912, 0.8959, 0.2632], ["O", 0.649, 0.4502, 0.6081], ["O", 0.4948, 0.2084, 0.5483], ["O", 0.7825, 0.2939, 0.7349], ["Hf", 0.3514, 0.1483, 0.2029], ["Hf", 0.1917, 0.483, 0.5743], ["O", 0.4873, 0.6169, 0.2756], ["O", 0.3164, 0.4738, 0.2586], ["O", 0.5318, 0.9265, 0.9559], ["O", 0.6555, 0.0509, 0.1547], ["Al", 0.346, 0.6098, 0.8294], ["O", 0.841, 0.9056, 0.1845], ["O", 0.1861, 0.0753, 0.1181], ["O", 0.1852, 0.5884, 0.7255], ["O", 0.4697, 0.6161, 0.9566], ["O", 0.3193, 0.5991, 0.4913], ["O", 0.0033, 0.9711, 0.9868], ["O", 0.1325, 0.635, 0.3018], ["O", 0.3644, 0.985, 0.2744], ["O", 0.3367, 0.7782, 0.3314], ["Al", 0.9166, 0.3422, 0.12], ["O", 0.9086, 0.2103, 0.5368], ["O", 0.2967, 0.7502, 0.8825], ["Al", 0.552, 0.2381, 0.3838], ["Hf", 0.8325, 0.6769, 0.8109], ["Al", 0.0132, 0.7489, 0.2587], ["O", 0.5763, 0.1951, 0.8664], ["O", 0.9111, 0.5058, 0.7758], ["O", 0.1432, 0.4202, 0.4111], ["O", 0.7136, 0.6291, 0.4231], ["O", 0.339, 0.2346, 0.8389], ["O", 0.0396, 0.7414, 0.0973], ["Al", 0.8328, 0.0781, 0.6053], ["Hf", 0.9852, 0.5233, 0.3689], ["Al", 0.101, 0.7292, 0.7151], ["Hf", 0.4319, 0.7828, 0.0077], ["O", 0.484, 0.8348, 0.5194], ["O", 0.2568, 0.9893, 0.8885], ["O", 0.2809, 0.4712, 0.8885], ["O", 0.4331, 0.9842, 0.7315], ["O", 0.9441, 0.3606, 0.2741], ["O", 0.9906, 0.2054, 0.096], ["O", 0.71, 0.6836, 0.6581], ["O", 0.2349, 0.7952, 0.6248], ["O", 0.4942, 0.3642, 0.0295], ["Al", 0.1944, 0.2576, 0.7578], ["Al", 0.2507, 0.877, 0.2388], ["Al", 0.8861, 0.9973, 0.8694], ["Hf", 0.2394, 0.9634, 0.7044], ["O", 0.6189, 0.8432, 0.3035], ["O", 0.6723, 0.0968, 0.6474], ["O", 0.9029, 0.1048, 0.3024], ["O", 0.8334, 0.4104, 0.456], ["O", 0.0946, 0.8706, 0.7834], ["O", 0.8892, 0.6147, 0.2242], ["Al", 0.9438, 0.6135, 0.0726], ["Al", 0.8734, 0.2481, 0.3823], ["O", 0.3779, 0.2588, 0.3583], ["O", 0.5504, 0.0344, 0.397], ["Al", 0.2222, 0.3399, 0.2998], ["Hf", 0.8998, 0.3822, 0.6343], ["Hf", 0.7144, 0.9169, 0.0397], ["Hf", 0.8202, 0.7638, 0.5284], ["O", 0.2395, 0.2943, 0.1474], ["O", 0.9443, 0.7405, 0.6595], ["O", 0.507, 0.4168, 0.7753], ["O", 0.8102, 0.6379, 0.9925]]}, "run_times": ["r²SCAN and HSE06 on the channel's crystal in our DFT code (8 atoms): 64 s on 16 vCPUs (AMD EPYC).", "melt, quench and vibrations of the glass with PET-MAD, 6 runs (110 atoms): 1,183 to 3,055 s each on 4 vCPUs (AMD EPYC, Intel Xeon).", "r²SCAN relaxation of the glass in our DFT code, 6 runs (110 atoms): 103 to 421 s each on 16 vCPUs (AMD EPYC, Intel Xeon).", "levels of the glass in our DFT code, once with HSE06 and twice with dielectric-dependent PBE0, 6 runs (110 atoms): 289 to 497 s each on 16 vCPUs (AMD EPYC).", "melt and quench of the insulator on the channel with PET-MAD, 10 runs (265 atoms): 516 to 1,347 s each on 16 vCPUs (AMD EPYC, Intel Xeon).", "r²SCAN relaxation of the stack in our DFT code, 10 runs (265 atoms): 370 to 1,816 s each on 16 vCPUs (AMD EPYC, Intel Xeon)."]}